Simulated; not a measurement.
{"formula": "Cs4RbCl5", "space_group": "Immm", "property": "relaxed structure and formation energy", "method": {"name": "r²SCAN+rVV10", "program": "dft"}, "notes": ["A learned potential took the relaxation's first steps, and DFT finished it. No distortion of lower symmetry was looked for, except any that an order of spins or orbitals brings, so the crystal may be unstable against one.", "The hull is built from a list of measured and predicted phases of these elements, in the same method. Most of those were relaxed by a learned potential and then loosely by DFT, which in a few left the potential's cell as it was.", "A label such as Cs1 counts that element's sites, in the structure's order.", "The formation energy is relative to bcc Cs, bcc Rb and Cl₂ molecules.", "Our list of phases has no other structure of this formula, so none was compared.", "The gap of a halide in r²SCAN+rVV10 is typically 25 to 35% too narrow, by our tests."], "structure": {"cell": {"a": 4.826, "b": 6.858, "c": 24.282}, "sites": [["Cs", "4i", 0, 0, 0.1962], ["Cs", "4i", 0, 0, 0.4002], ["Rb", "2a", 0, 0, 0], ["Cl", "2d", 0.5, 0, 0.5], ["Cl", "4j", 0.5, 0, 0.0928], ["Cl", "4j", 0.5, 0, 0.2977]], "relaxed_in": "r²SCAN+rVV10", "before_relaxation": {"source": "a calculated one from the Alexandria database", "space_group": "Immm", "cell": {"a": 4.943, "b": 6.991, "c": 24.76}, "sites": [["Cs", "4i", 0, 0, 0.1975], ["Cs", "4i", 0, 0, 0.4011], ["Rb", "2a", 0, 0, 0], ["Cl", "2d", 0.5, 0, 0.5], ["Cl", "4j", 0.5, 0, 0.0941], ["Cl", "4j", 0.5, 0, 0.2992]]}}, "values": {"formation_energy_eV_per_atom": -2.293, "energy_above_hull_meV_per_atom": 36, "cohesive_energy_eV_per_atom": 3.34, "band_gap_eV": 5.42, "gap_is_direct": true, "least_direct_gap_eV": 5.42, "density_g_per_cm3": 3.28, "volume_Å3_per_atom": 40.19, "magnetic_order": "none", "dimensions_of_bonding": 3, "is_polar": false, "nearest_neighbours_Å": {"Rb–Cl": 3.3, "Cs–Cl": 3.42}, "neighbours": {"Cs1": "6 Cl (2 at 3.43, 2 at 3.45 and 2 at 3.48 Å) [CsCl₆ octahedron]", "Cs2": "6 Cl (2 at 3.42, 2 at 3.43 and 2 at 3.47 Å) [CsCl₆ octahedron]", "Rb": "6 Cl (4 at 3.30 and 2 at 3.43 Å) [RbCl₆ octahedron, angles 86 to 94°]", "Cl1": "4 Cs at 3.42 Å and 2 Rb at 3.43 Å", "Cl2": "2 Rb at 3.30 Å and 4 Cs (2 at 3.43 and 2 at 3.48 Å)", "Cl3": "6 Cs (2 at 3.43, 2 at 3.45 and 2 at 3.47 Å)"}, "lowest_mixture_of_other_formulas": [{"formula": "CsCl", "space_group": "Pm-3m", "share_of_atoms": 0.8, "formation_energy_eV_per_atom": -2.341, "structure_is_from": "the Materials Project"}, {"formula": "RbCl", "space_group": "Pm-3m", "share_of_atoms": 0.2, "formation_energy_eV_per_atom": -2.282, "structure_is_from": "the Materials Project"}], "energy_above_that_mixture_meV_per_atom": 36}, "notes_on_the_results": {"notes": ["The RbCl in the mixture lies 5 meV per atom below its usual form, which is in space group Fm-3m (COD 9009736).", "The relaxed crystal is itself among the listed phases, one from Alexandria.", "No moments survive from a start with parallel spins.", "The band gap is direct, at Γ. The valence bands are as high at the zone-boundary point k = (0, 0, 1), to within 0.01 eV. Here k is in the reciprocal axes of the conventional cell."], "on_the_method": {"known_error": "On compounds with a large volume per atom in our tests, it missed measured formation enthalpies by 0.06 eV per atom and volumes by 1.7% on average. Its competing phases and elements may have used any of our builds. Put on one zero, their energies agreed within 0.13 meV per atom in nine of ten, but about one magnetic run in fifty ended in another state."}}, "run_times": {"relaxation_and_ground_state": ["The learned potential PET-MAD, first guess at the structure, which DFT may not use (10 atoms): 24 s on 4 vCPUs (AMD EPYC).", "r²SCAN+rVV10 single point (10 atoms, 25 k-points, spin-polarised): 12 s on 4 vCPUs (Intel Xeon).", "r²SCAN+rVV10 relaxation (10 atoms, 25 k-points, 6 steps): 21 s on 4 vCPUs (Intel Xeon).", "r²SCAN+rVV10 relaxation (10 atoms, 96 k-points, 2 steps): 6 s on 16 vCPUs (AMD EPYC).", "r²SCAN+rVV10 single point with band energies (10 atoms, 25 k-points, bands at 59 k-points): 6 s on 16 vCPUs (AMD EPYC).", "r²SCAN+rVV10 single point with band energies (10 atoms, 25 k-points, bands at 25 k-points): 21 s on 4 vCPUs (Intel Xeon).", "Together these used 8.4 vCPU-minutes."]}}